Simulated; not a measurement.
{"formula": "IrAs3", "space_group": "Im-3", "property": "relaxed structure and ground state", "method": {"name": "LAK", "program": "VASP 6.6.1", "in_general": "The crystal is relaxed with density functional theory in VASP, a plane-wave PAW code, using LAK, a meta-GGA functional, with spin. DFT starts from a learned potential's guess (PET-MAD or PET-OMat) where that lies near the starting structure, and from the starting structure too where the guess goes far. A few collinear magnetic orders are tried wherever a moment survives, and the relaxation keeps the starting symmetry unless such an order lowers it. All this is at 0 K, for perfectly ordered crystals, without zero-point energy, spin–orbit coupling, a Hubbard U or long-range dispersion forces. VASP gives the energies, forces and stresses, and our own optimiser moves the atoms and the cell, with the stress corrected for the finite cutoff."}, "structure": {"cell": {"a": 8.606}, "sites": [["Ir", "8c", 0.25, 0.25, 0.25], ["As", "24g", 0, 0.1448, 0.3483]], "relaxed_in": "LAK", "starting_structure": "a measured one from the Crystallography Open Database", "before_relaxation": {"space_group": "Im-3", "cell": {"a": 8.467}, "sites": [["Ir", "8c", 0.25, 0.25, 0.25], ["As", "24g", 0, 0.1454, 0.3477]]}}, "values": {"volume_Å3_per_atom": 19.92, "density_g_per_cm3": 8.69, "formation_energy_eV_per_atom": -0.462, "band_gap_eV": 0.4, "least_direct_gap_eV": 0.4, "magnetic_order": "none"}, "measured": ["Measured at an unlisted temperature: a = 8.467 Å (Acta Chemica Scandinavica A 28, 99, 1974; COD 9016517). The relaxed volume is 5.0% larger. In the measured cell, the relaxed fractional coordinates put every atom within 0.01 Å of its measured place."], "notes_on_the_results": {"notes": ["Relaxed IrAs₃: space group Im-3, 16 atoms in the primitive cell, 19.92 Å³ per atom, 8.69 g/cm³", "Neighbours: Ir has 6 As at 2.48 Å [IrAs₆ octahedron, angles 84 to 96°]. As has 2 Ir at 2.48 Å and 2 As at 2.49 and 2.61 Å.", "Formation energy: −0.462 eV per atom, from fcc Ir (space group Fm-3m) and grey As (space group R-3m).", "Magnetism: no moments survive from a start with parallel spins.", "Band gap (LAK): 0.40 eV, direct, at Γ."]}, "run_times": {"this_calculation": ["VASP, LAK single point, 2 runs (16 atoms): 4.3 min (3×3×3 k-mesh, spin-polarised, light settings) and 4.4 min (4×4×4 k-mesh) on 4 vCPUs (AMD EPYC).", "The learned potential PET-OMat, finite-difference Hessian to precondition DFT's relaxation (16 atoms): 8 s on 4 vCPUs (AMD EPYC).", "VASP, LAK relaxation (16 atoms, 32 k-points, 4 steps): 3.9 min on 16 vCPUs (AMD EPYC).", "VASP, LAK single point with band energies (16 atoms, 4×4×4 k-mesh, bands at 40 k-points): 5.8 min on 16 vCPUs (Intel Xeon).", "Together these used 3.2 vCPU-hours."]}}